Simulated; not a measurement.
{"formula": "UO3", "space_group": "Pm-3m", "property": "Seebeck coefficient against doping and temperature", "of": {"carriers": "electrons"}, "method": {"name": "Boltzmann equation at a constant relaxation time, on HSE06's bands with spin–orbit coupling, as our own script fitted them to its levels and r²SCAN's", "program": "The DFT code and BoltzTraP2 26.3.1", "known_error": "In our tests on 16 doped crystals with gaps under 1 eV in r²SCAN, it missed 66 measured coefficients by 20 μV/K in the median, and nine in ten by under 70."}, "notes": ["BoltzTraP2 interpolated the bands from 98 k-points that symmetry leaves distinct, and misses further points near the edges by about 1 meV.", "Each mass is that of one parabolic band with as many electrons and the same conductivity or Seebeck coefficient.", "While one sign of carrier conducts, the coefficient depends on how the relaxation time changes with energy, and not on its length. The second set of values has scattering in proportion to the density of states, which in doped crystals missed measurements by more, nearly always falling short, and sometimes had the wrong sign.", "Doping only moves the Fermi level in the static crystal's bands, which is crude at 10²¹ per cm³. Phonon drag and polarons are left out, and whether the crystal can be so doped or so heated isn't calculated.", "The remaining notes are on the crystal's structure and ground state.", "A real form can lie above another if it is made at high pressure or temperature. DFT can also misrank two forms, as r²SCAN puts rutile above anatase, and hcp Co above bcc.", "Where empty 5f levels set the gap, that in r²SCAN can be far narrower than a hybrid functional's, and we haven't tested it against measurement.", "With spin–orbit coupling a gap in r²SCAN is usually too narrow, so it needn't be nearer the real one than the gap without."], "caution": "Some of these results are doubtful; see the notes after them.", "values": {"net_doping_per_cm3": [1e+18, 1e+19, 1e+20, 1e+21], "seebeck_coefficient_microvolt_per_K": {"300 K": [-744, -546, -348, -154], "600 K": [-811, -613, -414, -218], "900 K": [-854, -656, -458, -261]}, "seebeck_coefficient_with_scattering_by_density_of_states_microvolt_per_K": {"300 K": [-667, -470, -282, -126], "600 K": [-767, -568, -371, -180], "900 K": [-812, -614, -416, -221]}, "conductivity_over_relaxation_time_1e18_per_ohm_m_s": {"300 K": [0.015, 0.15, 1.5, 15], "600 K": [0.013, 0.13, 1.3, 13], "900 K": [0.011, 0.11, 1.1, 11]}, "fermi_level_above_the_conduction_band_bottom_eV": {"300 K": [-0.15, -0.08, -0.02, 0.05], "600 K": [-0.36, -0.24, -0.12, 0.01], "900 K": [-0.59, -0.41, -0.23, -0.05]}, "conductivity_mass_in_electron_masses": {"300 K": [1.9, 1.9, 1.9, 1.9], "600 K": [2.1, 2.1, 2.1, 2.2], "900 K": [2.5, 2.5, 2.5, 2.6]}, "seebeck_mass_in_electron_masses": {"300 K": [7.0, 7.0, 6.9, 6.3], "600 K": [5.8, 5.8, 5.8, 5.6], "900 K": [5.4, 5.4, 5.4, 5.4]}, "highest_power_factor_over_relaxation_time_1e10_W_per_m_K2_s": {"300 K": 35, "600 K": 61, "900 K": 75}, "doping_at_that_power_factor_per_cm3": {"300 K": 8e+20, "600 K": 1e+21, "900 K": 1e+21}, "seebeck_coefficient_at_that_power_factor_microvolt_per_K": {"300 K": -170, "600 K": -218, "900 K": -261}, "gap_of_these_bands_eV": 2.39}, "structure": {"cell": {"a": 4.14}, "sites": [["U", "1a", 0, 0, 0], ["O", "3d", 0.5, 0, 0]], "relaxed_in": "r²SCAN", "starting_structure": "a measured one from the Crystallography Open Database"}, "ground_state": {"method": "r²SCAN", "program": "dft", "energy_above_hull_meV_per_atom": 19, "magnetic_order": "none"}, "notes_on_the_results": {"notes": ["The bands are r²SCAN's, corrected by a fit to HSE06's own levels at 77 k-points. Near the edges the fit misses a point that is left out of it by about 6 meV, on average.", "The bands have a gap of 2.39 eV, against a gap of 1.03 eV in r²SCAN with spin–orbit coupling. HSE06 places f bands only roughly, so these results would be unreliable if the narrow f bands of U lay near a band edge, which this calculation doesn't tell.", "Within 0.3 eV of their bottom, the conduction bands have minima at R (one valley) and at R (one valley, shared by 2 bands, 0.04 eV higher). Valleys with a barrier of under 15 meV between them count as one.", "The highest power factor is sought among the dopings of 10¹⁷ to 10²¹ per cm³ that give the coefficient the carriers' own sign, and leave the Fermi level within 0.5 eV of the gap. At 600 and 900 K it is still rising at one of those limits.", "The remaining notes are on the crystal's structure and ground state.", "The crystal lies 19 meV per atom above another structure of this formula, one from our own calculations in space group I4/mmm."]}, "run_times": {"this_property": ["r²SCAN+SOC single point with band energies, 5 runs (4 atoms, 128 k-points): from 9 s (bands at 3 k-points) to 17 s (bands at 53 k-points) on 4 vCPUs (Intel Xeon), summing to 66 s.", "Gaussian-process model of a hybrid's correction to the bands, 4 runs: 1 s each on 4 vCPUs (AMD EPYC), summing to 4 s.", "HSE06+SOC single point with band energies, 3 runs (4 atoms, 5×5×5 k-mesh, light settings): from 2.6 min (bands at 20 k-points) to 6.8 min (bands at 28 k-points) on 16 vCPUs, summing to 15 min.", "BoltzTraP2, band interpolation and Boltzmann transport (4 atoms, 9 bands, 98 irreducible k-points): 6 s on 4 vCPUs (AMD EPYC).", "BoltzTraP2, band interpolation and search for valleys (4 atoms, 9 bands, 98 irreducible k-points): 3 s on 4 vCPUs (AMD EPYC).", "Together these used 4.1 vCPU-hours."]}}